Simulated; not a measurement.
{"material": "Rh(111) on Sr-ended SrZrO₃(010) (orthorhombic perovskite structure)", "family": "metal films on oxides and halides", "design": {"metal": "Rh(111)", "substrate": "SrZrO3(010):Sr"}, "interface": "Rh(111) on Sr-ended SrZrO₃(010) (orthorhombic perovskite structure)", "metal_structure": "fcc", "model": "A clean film on a clean face, at 0 K. It is strained to a common cell with at least six of its atoms to a layer, and never to a smaller one or a multiple of that, even where the two lattices match, so it usually meets the face at many different sites. The work of adhesion is the work to part them, or twice the metal's surface energy if that is less. The contact angle follows from it by the Young–Dupré equation.", "method": "r²SCAN+rVV10 with PAW at 450 eV, in the DFT code. The learned potential PET-MAD searched for the face's reconstruction and the film's placing, and DFT relaxed the lowest that it found, with the ceramic's lower half held and the film's outer layers rigid. There is no dipole correction. Each material's crystal and surface energy, and an insulator's band edges, were calculated once beforehand, and aren't among this design's timed runs.", "check_against_measurements": {"summary": "The work of adhesion was compared with published wetting, mostly read at second hand (Harding 1970, Ogino 1973, Li 1992, Gladkikh 2015, and others). Nearly all is of liquid drops, whose works were divided by 0.78, the median ratio of the liquids' measured tensions to the calculated surface energies. On 46 pairs, changes were 0.73 J/m² off, against 0.84 for predicting none, but changes of substrate alone were no better than predicting none, and Fe, Co and Ni on silica came out about 1 J/m² too low. So the least change is supported only for a change of metal. A single contact angle, fitted to all pairs, does better, at 0.60. Pairs that reacted in the laboratory were left out, though some are allowed here, such as Ti on MgO. The angle was not scored, and the height and the barrier are unchecked. Three pairs that were found later, on Y₂O₃ and BaTiO₃, were missed by 0.4 to 0.6 J/m², and leave those figures nearly as they are. Only 16 of the listed crystals were compared, so the rest are unchecked, as are films of Sb, Bi and compounds.", "properties": {"work of adhesion": {"bar": "missed, with an error in a change of 0.73 J/m² where at most 0.45 was allowed, and 73% of signs right where 80% were needed", "least_change_taken_as_resolved": "0.8 J/m²"}}, "failed": {"a work of adhesion's change between two substrates": "an error in a change of 0.68 J/m², against a bar of 0.45 and 0.60 for predicting no change"}}, "known_limit": "The work to part is the strained film's, while the metal's surface energy is the unstrained one. The contact angle, the cap on the work of adhesion and any interface energy therefore mix the two, and may be biased where the strain changes the film's area by over 5%, as it does in this cell. The size of that bias wasn't calculated.", "warnings": ["This face's ending names its highest atoms, or an ionic crystal's highest cation, which needn't make up its whole outer plane."], "work_of_adhesion_J_per_m2": 1.18, "work_to_part_J_per_m2": 1.18, "work_to_part_before_sides_relax_J_per_m2": 1.57, "work_to_part_by_PET_MAD_J_per_m2": 0.92, "given_back_as_sides_relax_J_per_m2": {"film": 0.24, "ceramic": 0.15}, "contact_angle_degrees": 124, "metal_surface_energy_J_per_m2": 2.67, "ceramic_surface_energy_mean_of_both_faces_J_per_m2": 1.45, "first_layer_above_highest_ceramic_atom_angstrom": 2.3, "first_layer_to_nearest_ceramic_atom": {"Rh–Sr": {"least_angstrom": 2.76, "mean_angstrom": 3.09, "film_atoms": 15, "film_atoms_near_the_least": 9, "near_means_within_angstrom": 0.35}, "Rh–O": {"least_angstrom": 2.21, "mean_angstrom": 2.88, "film_atoms": 15, "film_atoms_near_the_least": 6, "near_means_within_angstrom": 0.35}, "Rh–Zr": {"least_angstrom": 4.22, "mean_angstrom": 4.67, "film_atoms": 15, "film_atoms_near_the_least": 6, "near_means_within_angstrom": 0.35}}, "in_the_top_angstrom_of_a_cell_of_the_bare_face": "2 O and 2 Sr", "area_angstrom2": 100.9, "film_principal_strains": [0.0613, 0.0203], "angle_as_laid_between_film_shortest_in_plane_bond_and_face_shortest_repeat_degrees": 15.8, "k_mesh": [3, 2, 1], "electron_barrier_with_HSE06_edges_eV": 2.28, "ceramic_HSE06_gap_on_its_mesh_eV": 5.34, "barrier_range_over_the_middle_atoms_eV": 0.8, "barrier_definition": "The bulk's HSE06 conduction edge, lined up on the electrostatic potential at the slab's middle atoms, less the slab's r²SCAN+rVV10 Fermi level. The range is the span of those atoms' line-ups. That span is between single sites of a thin, relaxed slab, and isn't the mean's error. In 173 test designs the innermost atoms alone moved the mean by at most about 0.25 eV.", "bulk_HSE06_and_r2SCAN_edges_seconds_on_16_CPUs": 61, "crystals": ["SrZrO₃ is indexed in Pnma, with a = 5.824 Å, b = 8.187 Å, c = 5.776 Å, as DFT relaxed it. It started from the Crystallography Open Database's entry 1528398, which PET-MAD relaxed first."], "structure_relaxed_by_PET_MAD": {"cell_angstrom": [[5.776, 5.824, 0.0], [-11.552, 5.824, 0.0], [0.0, 0.0, 26.162]], "elements": ["Sr", "Sr", "Sr", "Sr", "Sr", "Sr", "O", "O", "O", "O", "O", "O", "O", "O", "O", "O", "O", "O", "Zr", "Zr", "Zr", "Zr", "Zr", "Zr", "O", "O", "O", "O", "O", "O", "Sr", "Sr", "Sr", "Sr", "Sr", "Sr", "O", "O", "O", "O", "O", "O", "O", "O", "O", "O", "O", "O", "Zr", "Zr", "Zr", "Zr", "Zr", "Zr", "O", "O", "O", "O", "O", "O", "Rh", "Rh", "Rh", "Rh", "Rh", "Rh", "Rh", "Rh", "Rh", "Rh", "Rh", "Rh", "Rh", "Rh", "Rh", "Rh", "Rh", "Rh", "Rh", "Rh", "Rh", "Rh", "Rh", "Rh", "Rh", "Rh", "Rh", "Rh", "Rh", "Rh", "Rh", "Rh", "Rh", "Rh", "Rh", "Rh", "Rh", "Rh", "Rh", "Rh", "Rh", "Rh", "Rh", "Rh", "Rh", "Rh", "Rh", "Rh", "Rh", "Rh", "Rh", "Rh", "Rh", "Rh", "Rh", "Rh", "Rh", "Rh", "Rh", "Rh"], "positions_angstrom": [[-2.82, 5.711, 11.638], [-8.572, 5.678, 11.687], [2.864, 5.764, 11.67], [-0.1, 8.626, 11.647], [-5.87, 8.675, 11.673], [0.05, 2.824, 11.661], [-2.423, 2.963, 11.885], [-2.739, 8.647, 11.913], [-8.464, 9.054, 11.885], [5.324, 5.903, 11.886], [-0.204, 5.572, 11.887], [-5.921, 6.046, 11.915], [1.59, 7.131, 10.086], [-4.093, 7.047, 9.941], [-9.904, 7.086, 10.124], [-4.51, 4.181, 10.12], [-4.526, 10.016, 10.074], [1.228, 4.148, 9.903], [-2.875, 2.918, 9.871], [-2.929, 8.724, 9.862], [-8.678, 8.767, 9.846], [-5.735, 5.842, 9.868], [-5.785, 11.668, 9.872], [0.008, 5.797, 9.841], [-1.667, 4.583, 9.506], [-7.386, 4.541, 9.665], [4.158, 4.555, 9.5], [-1.255, 1.65, 9.503], [-1.246, 7.47, 9.626], [-7.032, 7.476, 9.604], [2.927, 6.005, 7.75], [-2.849, 6.005, 7.75], [-8.625, 6.005, 7.75], [-0.039, 3.093, 7.75], [-5.815, 3.093, 7.75], [-5.815, 8.917, 7.75], [-3.323, 2.802, 7.75], [-3.323, 8.626, 7.75], [2.453, 2.802, 7.75], [-5.341, 5.714, 7.75], [-11.118, 5.714, 7.75], [0.435, 5.714, 7.75], [-1.344, 1.547, 6.087], [-1.344, 7.371, 6.087], [-7.12, 7.371, 6.087], [-1.545, 4.459, 6.086], [-7.321, 4.459, 6.086], [4.231, 4.459, 6.086], [-5.714, 5.855, 5.811], [-11.49, 5.855, 5.811], [0.062, 5.855, 5.811], [-2.95, 2.943, 5.811], [-2.95, 8.767, 5.811], [2.826, 2.943, 5.811], [-4.481, 4.221, 5.501], [-4.481, 10.045, 5.501], [1.296, 4.221, 5.501], [1.592, 7.133, 5.5], [-4.184, 7.133, 5.5], [-9.96, 7.133, 5.5], [-2.016, 2.917, 14.061], [-0.002, 4.973, 14.069], [-2.641, 5.582, 14.406], [-5.388, 6.279, 14.056], [-7.966, 7.094, 14.347], [0.982, 1.933, 14.33], [1.898, 6.844, 14.313], [-0.713, 7.504, 14.353], [-3.308, 8.332, 14.058], [-6.078, 9.084, 14.408], [2.838, 3.8, 14.084], [-4.563, 3.656, 14.318], [-7.217, 4.38, 14.348], [-4.149, 10.937, 14.336], [4.875, 5.917, 14.064], [-0.764, 1.703, 16.273], [1.209, 3.699, 16.251], [-1.4, 4.317, 16.308], [-4.228, 5.222, 16.389], [-6.85, 5.971, 16.385], [-9.522, 6.693, 16.426], [3.178, 5.534, 16.233], [0.449, 6.316, 16.391], [-2.278, 7.162, 16.405], [-4.855, 7.823, 16.276], [-7.677, 8.712, 16.411], [-3.374, 2.488, 16.382], [-0.297, 9.042, 16.413], [-3.03, 9.814, 16.382], [-5.763, 10.689, 16.402], [0.429, 0.535, 18.474], [2.355, 2.477, 18.474], [-0.341, 3.253, 18.474], [-3.036, 4.03, 18.474], [-5.732, 4.806, 18.474], [-8.427, 5.583, 18.474], [4.28, 4.418, 18.474], [1.585, 5.195, 18.474], [-1.111, 5.971, 18.474], [-3.806, 6.748, 18.474], [-6.502, 7.524, 18.474], [3.51, 7.136, 18.474], [0.814, 7.913, 18.474], [-1.881, 8.689, 18.474], [-4.576, 9.466, 18.474], [-1.881, 2.865, 20.662], [0.044, 4.806, 20.662], [-2.651, 5.583, 20.662], [-5.347, 6.36, 20.662], [-8.042, 7.136, 20.662], [0.814, 2.088, 20.662], [1.97, 6.748, 20.662], [-0.726, 7.524, 20.662], [-3.421, 8.301, 20.662], [-6.117, 9.078, 20.662], [2.74, 4.03, 20.662], [-4.576, 3.642, 20.662], [-7.272, 4.418, 20.662], [-4.191, 11.019, 20.662], [4.665, 5.971, 20.662]]}, "structure_relaxed_by_DFT": {"cell_angstrom": [[5.776, 5.824, 0.0], [-11.552, 5.824, 0.0], [0.0, 0.0, 26.162]], "elements": ["Sr", "Sr", "Sr", "Sr", "Sr", "Sr", "O", "O", "O", "O", "O", "O", "O", "O", "O", "O", "O", "O", "Zr", "Zr", "Zr", "Zr", "Zr", "Zr", "O", "O", "O", "O", "O", "O", "Sr", "Sr", "Sr", "Sr", "Sr", "Sr", "O", "O", "O", "O", "O", "O", "O", "O", "O", "O", "O", "O", "Zr", "Zr", "Zr", "Zr", "Zr", "Zr", "O", "O", "O", "O", "O", "O", "Rh", "Rh", "Rh", "Rh", "Rh", "Rh", "Rh", "Rh", "Rh", "Rh", "Rh", "Rh", "Rh", "Rh", "Rh", "Rh", "Rh", "Rh", "Rh", "Rh", "Rh", "Rh", "Rh", "Rh", "Rh", "Rh", "Rh", "Rh", "Rh", "Rh", "Rh", "Rh", "Rh", "Rh", "Rh", "Rh", "Rh", "Rh", "Rh", "Rh", "Rh", "Rh", "Rh", "Rh", "Rh", "Rh", "Rh", "Rh", "Rh", "Rh", "Rh", "Rh", "Rh", "Rh", "Rh", "Rh", "Rh", "Rh", "Rh", "Rh"], "positions_angstrom": [[-2.821, 5.71, 11.602], [-8.575, 5.66, 11.639], [2.86, 5.744, 11.649], [-0.081, 8.612, 11.614], [-5.85, 8.643, 11.628], [0.052, 2.814, 11.649], [-2.402, 2.976, 11.86], [-2.733, 8.646, 11.898], [-8.444, 9.061, 11.875], [5.3, 5.921, 11.868], [-0.209, 5.553, 11.868], [-5.938, 6.054, 11.896], [1.579, 7.148, 10.092], [-4.119, 7.072, 9.945], [-9.91, 7.094, 10.133], [-4.49, 4.199, 10.129], [-4.5, 10.041, 10.084], [1.242, 4.156, 9.905], [-2.866, 2.918, 9.848], [-2.922, 8.72, 9.838], [-8.675, 8.762, 9.831], [-5.735, 5.835, 9.842], [-5.786, 11.669, 9.857], [0.011, 5.791, 9.824], [-1.659, 4.581, 9.489], [-7.365, 4.519, 9.652], [4.173, 4.542, 9.503], [-1.257, 1.647, 9.492], [-1.261, 7.454, 9.623], [-7.05, 7.454, 9.588], [2.927, 6.005, 7.75], [-2.849, 6.005, 7.75], [-8.625, 6.005, 7.75], [-0.039, 3.093, 7.75], [-5.815, 3.093, 7.75], [-5.815, 8.917, 7.75], [-3.323, 2.802, 7.75], [-3.323, 8.626, 7.75], [2.453, 2.802, 7.75], [-5.341, 5.714, 7.75], [-11.118, 5.714, 7.75], [0.435, 5.714, 7.75], [-1.344, 1.547, 6.087], [-1.344, 7.371, 6.087], [-7.12, 7.371, 6.087], [-1.545, 4.459, 6.086], [-7.321, 4.459, 6.086], [4.231, 4.459, 6.086], [-5.714, 5.855, 5.811], [-11.49, 5.855, 5.811], [0.062, 5.855, 5.811], [-2.95, 2.943, 5.811], [-2.95, 8.767, 5.811], [2.826, 2.943, 5.811], [-4.481, 4.221, 5.501], [-4.481, 10.045, 5.501], [1.296, 4.221, 5.501], [1.592, 7.133, 5.5], [-4.184, 7.133, 5.5], [-9.96, 7.133, 5.5], [-2.011, 2.924, 14.036], [0.01, 4.966, 14.038], [-2.622, 5.575, 14.355], [-5.38, 6.285, 14.026], [-7.965, 7.12, 14.286], [0.967, 1.968, 14.305], [1.899, 6.858, 14.27], [-0.707, 7.501, 14.302], [-3.306, 8.335, 14.032], [-6.071, 9.097, 14.349], [2.833, 3.816, 14.048], [-4.553, 3.667, 14.271], [-7.225, 4.401, 14.289], [-4.149, 10.963, 14.289], [4.878, 5.945, 14.038], [-0.761, 1.707, 16.249], [1.212, 3.7, 16.236], [-1.416, 4.347, 16.295], [-4.223, 5.236, 16.34], [-6.849, 5.97, 16.343], [-9.518, 6.71, 16.393], [3.181, 5.54, 16.224], [0.462, 6.323, 16.358], [-2.279, 7.174, 16.356], [-4.876, 7.853, 16.25], [-7.66, 8.715, 16.37], [-3.372, 2.477, 16.35], [-0.304, 9.057, 16.378], [-3.017, 9.823, 16.337], [-5.75, 10.685, 16.363], [0.431, 0.544, 18.413], [2.357, 2.485, 18.413], [-0.339, 3.262, 18.413], [-3.034, 4.038, 18.413], [-5.73, 4.815, 18.413], [-8.425, 5.591, 18.413], [4.282, 4.426, 18.413], [1.587, 5.203, 18.413], [-1.109, 5.98, 18.413], [-3.804, 6.756, 18.413], [-6.5, 7.533, 18.413], [3.512, 7.145, 18.413], [0.816, 7.921, 18.413], [-1.879, 8.698, 18.413], [-4.574, 9.474, 18.413], [-1.879, 2.873, 20.6], [0.046, 4.815, 20.6], [-2.649, 5.592, 20.6], [-5.345, 6.368, 20.6], [-8.04, 7.145, 20.6], [0.816, 2.097, 20.6], [1.972, 6.756, 20.6], [-0.724, 7.533, 20.6], [-3.419, 8.31, 20.6], [-6.115, 9.086, 20.6], [2.742, 4.038, 20.6], [-4.574, 3.65, 20.6], [-7.27, 4.427, 20.6], [-4.189, 11.028, 20.6], [4.667, 5.98, 20.6]]}, "run_times": ["search of a film's placings with PET-MAD (120 atoms): 97 s on 16 vCPUs (AMD EPYC).", "r²SCAN+rVV10 relaxation of a slab, 5 runs (60 to 120 atoms): 66 to 302 s each on 16 vCPUs (AMD EPYC, Intel Xeon).", "r²SCAN+rVV10 levels of a slab (120 atoms): 119 s on 16 vCPUs (AMD EPYC)."]}